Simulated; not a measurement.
{"formula": "C10H10O4", "space_group": "P2_1/c", "property": "spin–orbit splittings at the band edges", "method": {"name": "r²SCAN with spin–orbit coupling", "program": "dft", "known_error": "In our tests on 11 semiconductors with no atom heavier than tellurium, r²SCAN's split-off energies were typically 5% under the measured ones (in Carrier and Wei, arXiv:cond-mat/0403409), while its gaps are usually too narrow, and its spin splittings have had only one test against measurement (Sakano et al., arXiv:1205.3005)."}, "notes": ["The bands, and so the gap, were made self-consistent with spin–orbit coupling, with no atom moved.", "The crystal has an inversion, which with time reversal keeps every level twofold, so no band's spins are split.", "Coordinates of k are in the reciprocal axes of the conventional cell.", "The remaining notes are on the crystal's structure and ground state.", "In a crystal of molecules, the gap in r²SCAN+rVV10 was typically 35 to 45% narrower than by G₀W₀ in our tests."], "caution": "The crystal's structure or ground state is in some doubt; see the notes after the results.", "structure": {"cell": {"a": 7.191, "b": 5.548, "c": 11.489, "beta": 101.86}, "sites": [["C", "4e", 0.0469, 0.2172, 0.4518], ["C", "4e", 0.0765, 0.5549, 0.116], ["C", "4e", 0.1243, 0.1618, 0.5699], ["C", "4e", 0.3124, 0.7423, 0.259], ["C", "4e", 0.3795, 0.7188, 0.8889], ["H", "4e", 0.0814, 0.116, 0.9121], ["H", "4e", 0.2203, 0.215, 0.1257], ["H", "4e", 0.2644, 0.7237, 0.9371], ["H", "4e", 0.4786, 0.6358, 0.422], ["H", "4e", 0.4556, 0.5483, 0.9026], ["O", "4e", 0.1501, 0.6074, 0.2354], ["O", "4e", 0.3885, 0.6844, 0.6815]], "relaxed_in": "r²SCAN+rVV10", "starting_structure": "a measured one from the Crystallography Open Database"}, "values": {"r²SCAN_gap_without_the_coupling_eV": 4.56, "r²SCAN_gap_with_the_coupling_eV": 4.56, "valence_top_at": "Γ", "conduction_bottom_at": "zone-boundary point k = (0.5, 0, 0)", "valence_spin_splitting_meV": 0, "valence_spin_splitting_coefficient_α_eV_Å": 0, "conduction_spin_splitting_meV": 0, "conduction_spin_splitting_coefficient_α_eV_Å": 0}, "ground_state": {"method": "r²SCAN+rVV10", "program": "dft", "energy_above_hull_meV_per_atom": 206, "magnetic_order": "none"}, "notes_on_the_results": {"notes": ["Without the coupling, neither edge is a threefold level that lies clear of the other bands, so no split-off energy is given.", "The remaining notes are on the crystal's structure and ground state.", "Its volume ends 9% smaller and its cell's a ends 7% shorter than in the measured structure from which it began. The calculation leaves out thermal and zero-point expansion."]}, "run_times": {"this_property": ["r²SCAN single point, 2 runs (48 atoms): 7 s (24 k-points) and 12 s (96 k-points) on 16 vCPUs (AMD EPYC).", "r²SCAN single point with band energies, 2 runs (48 atoms, 24 k-points): 11 s (bands at 22 k-points) and 16 s (bands at 76 k-points) on 16 vCPUs (AMD EPYC).", "r²SCAN+SOC single point with band energies (48 atoms, 24 k-points, with a search for the band edges over many further k-points): 17 s on 16 vCPUs (AMD EPYC).", "Together these used 17 vCPU-minutes."]}}